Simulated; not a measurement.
{"material": "amorphous La₀.₈Ti₀.₂O₁.₆ on GaN", "family": "amorphous insulators on GaN and silicon carbide", "design": {"channel": "GaN", "host": "La", "guest": "Ti", "share": 0.2, "nitrogen": 0}, "what": "band alignment of amorphous La₀.₈Ti₀.₂O₁.₆ on GaN(0001)", "method": "The line-up is the mean of 10 stacks in r²SCAN, and the insulator's edges are the median of 6 vibrating cells in dielectric-dependent PBE0. All were quenched with the learned potential PET-MAD. The channel's edges are HSE06's, with spin–orbit coupling. The code is our DFT code, but for the channel's lattice and spin–orbit shift and the permittivity, which are VASP's. The interfaces are abrupt, with no interlayer. A stack has a gap if r²SCAN gives it over 0.3 eV at its one k-point. The others are averaged in, and the barriers are unsound if they are the majority. The optical permittivity is from r²SCAN in VASP.", "check_against_measurements": {"summary": "Barriers for holes were compared with 18 photoemission values from three groups, mostly of simple oxides on GaN. A change of insulator within one group's values was 0.63 eV off, against 1.03 eV for predicting no change, but among the metal oxides alone it was hardly better than predicting no change. Barriers for electrons failed the same check (1.6 eV off, no better than no change), and oxynitrides, the interface's own dipole and the other properties are unchecked.", "properties": {"barrier for holes": {"bar": "missed, with an error in a change of 0.63 eV, where 0.5 was allowed and predicting no change gives 1.03", "least_change_taken_as_resolved": "0.65 eV"}}, "failed": {"barrier for electrons": "an error in a change of 1.63 eV, against a bar of 0.50 and 1.60 for predicting no change"}}, "known_limit": "Against 12 measured cases on GaN and SiC, ten of this method's conduction edges were within about 0.8 eV, as often high as low. MgO's was about 3 eV too low, and that of an oxide of Al and Ti 1.5 eV too high. So a change in the barrier for electrons between insulators was no better than predicting none.", "caveats": ["By our own rule, a cell is partly crystallised if its cations' strongest Bragg peak is over half a perfect crystal's. Glassy ones have 0.15 to 0.4 of it, and some lie between.", "The hybrid's gaps of these glasses can miss those of real films by about 2 eV either way. Silica's is 9.9 eV against a measured 8.9 (Afanas'ev and Stesmans, 2000), and MgO's barriers on GaN are 2.3 eV for holes and 0.1 for electrons, against a measured 1.2 and 2.8 (Supardan and colleagues, 2019)."], "against_photoemission": "This very pair wasn't compared. In the check's La₂O₃ on GaN, the barrier for holes is 0.97 eV below one group's measured value. This design may miss by another amount.", "percent_of_stacks_with_a_gap": 100.0, "channel_gap_ev": 3.154, "values": {"electron_barrier_ev": 1.835, "hole_barrier_ev": 0.466, "insulator_gap_ev": 5.455, "density_g_cm3": 5.736, "optical_permittivity": 4.23}, "standard_errors_of_sampling": {"electron_barrier_ev": 0.111, "hole_barrier_ev": 0.055, "insulator_gap_ev": 0.103, "density_g_cm3": 0.045, "optical_permittivity": 0.022}, "partly_crystallised_but_counted_with_the_rest": {"stacks": "0 of 10", "cells_of_the_glass": "1 of 6"}, "definitions": "The barrier for holes is the channel's valence edge less the insulator's, and that for electrons is the insulator's conduction edge less the channel's. By our own rule, the glass's valence edge passes over one filled level for every 20 anions, which in oxides usually puts it 0.2 to 0.7 eV under the highest, and with nitrogen can put it further. Its conduction edge passes over up to as many empty levels that are spread over fewer than ten atoms.", "run_times": ["r²SCAN and HSE06 on the channel's crystal in our DFT code (4 atoms): 11 s on 16 vCPUs (Intel Xeon).", "melt, quench and vibrations of the glass with PET-MAD, 6 runs (91 atoms): 893 to 1,368 s each on 4 vCPUs (AMD EPYC, Intel Xeon).", "r²SCAN relaxation of the glass in our DFT code, 6 runs (91 atoms): 183 to 804 s each on 16 vCPUs (AMD EPYC, Intel Xeon).", "levels of the glass in our DFT code, once with HSE06 and twice with dielectric-dependent PBE0, 6 runs (91 atoms): 216 to 385 s each on 16 vCPUs (AMD EPYC).", "melt and quench of the insulator on the channel with PET-MAD, 10 runs (281 atoms): 567 to 2,138 s each on 16 vCPUs (AMD EPYC, Intel Xeon).", "r²SCAN relaxation of the stack in our DFT code, 10 runs (371 atoms): 647 to 1,999 s each on 16 vCPUs (AMD EPYC, Intel Xeon)."]}